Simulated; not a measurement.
{"formula": "(C4H8O2S2)(C4H6O4)", "space_group": "P-1", "property": "orbital make-up of the electronic states", "method": {"name": "r²SCAN+rVV10, with Löwdin's projections of the states", "program": "our DFT code", "known_error": "In our tests on 61 crystals, our DFT code and VASP agreed within 0.05 eV on a centre and 1 point on a share nine times in ten, but another choice of orbitals often changes a share by 10 to 60% of itself, and typically moves a centre by 0.1 eV, or by 0.3 for an early metal's d and 0.7 for a metal's p."}, "notes": ["Our DFT code projects the states on free atoms' orbitals, made orthogonal by Löwdin's method, and our own script averages over energy, so counts and shares are approximate.", "A shell's centre is the mean energy of the middle 80% of its filled states, over all its element's atoms, and its marks are the means around their 10% and 90% points. Its count includes its share of the bonds, so a formally empty shell has one too.", "What a shell has below the lowest energy that is counted, as in the 2s bands of N, O and F, is left out, so its count can be short.", "Energies are from the valence-band top, and states are counted down to −12 eV. A shell may have gaps between its marks, so its centre is a mean and needn't be a level. Weight in a distant band can pull a mark far out, and the centre too.", "The shares of the highest filled and the lowest empty state are means over any states that are degenerate with them. Those within 0.3 eV can differ, since a flatter band nearby can outweigh that state.", "The rest of the states lies in shells that aren't named, such as most elements' outer s, or in no orbital, as between the atoms.", "The remaining notes are on the crystal's structure and ground state.", "In a crystal of molecules, the gap in r²SCAN+rVV10 was typically 35 to 45% narrower than by G₀W₀ in our tests."], "structure": {"cell": {"a": 6.04, "b": 6.573, "c": 7.646, "alpha": 91.06, "beta": 80.07, "gamma": 62.57}, "sites": [["C", "2i", 0.0346, 0.0866, 0.4554], ["C", "2i", 0.1518, 0.1837, 0.5683], ["C", "2i", 0.3428, 0.7523, 0.9585], ["C", "2i", 0.3782, 0.3379, 0.0385], ["H", "2i", 0.1374, 0.7654, 0.569], ["H", "2i", 0.1654, 1.0109, 0.3271], ["H", "2i", 0.2185, 0.8188, 0.0905], ["H", "2i", 0.2552, 0.4283, 0.167], ["H", "2i", 0.2826, 0.8868, 0.8689], ["H", "2i", 0.3387, 0.1984, 0.0018], ["H", "2i", 0.3572, 0.3346, 0.5594], ["O", "2i", 0.1218, 0.1872, 0.731], ["O", "2i", 0.2869, 0.2705, 0.4745], ["O", "2i", 0.4672, 0.4227, 0.7007], ["S", "2i", 0.2715, 0.5359, 0.8736]], "relaxed_in": "r²SCAN+rVV10", "starting_structure": "a measured one from the Crystallography Open Database"}, "values": {"filled_shells": {"C 2p": {"electrons_per_atom": 2.8, "centre_eV": -4.98, "lower_mark_eV": -8.1, "upper_mark_eV": -2.0}, "H 1s": {"electrons_per_atom": 0.6, "centre_eV": -5.33, "lower_mark_eV": -9.6, "upper_mark_eV": -2.6}, "O 2p": {"electrons_per_atom": 4.7, "centre_eV": -3.27, "lower_mark_eV": -7.4, "upper_mark_eV": -0.5}, "S 3p": {"electrons_per_atom": 2.8, "centre_eV": -4.26, "lower_mark_eV": -8.1, "upper_mark_eV": -0.2}}, "shares_within_0.3_eV_of_the_valence_band_top_percent": {"O 2p": 49, "S 3p": 25, "C 2p": 14, "H 1s": 2, "the rest": 10}, "shares_within_0.3_eV_of_the_conduction_band_bottom_percent": {"C 2p": 40, "O 2p": 26, "S 3p": 11, "H 1s": 10, "the rest": 14}, "shares_of_the_highest_filled_state_percent": {"O 2p": 47, "S 3p": 26, "C 2p": 14, "H 1s": 2, "the rest": 10}, "shares_of_the_lowest_empty_state_percent": {"C 2p": 41, "O 2p": 27, "S 3p": 9, "H 1s": 9, "the rest": 14}}, "ground_state": {"method": "r²SCAN+rVV10", "program": "our DFT code", "energy_above_hull_meV_per_atom": 170, "magnetic_order": "none"}, "run_times": {"this_property": ["Our DFT code, r²SCAN+rVV10 single point with density of states (30 atoms, 100 k-points, 880-point k-mesh for the density of states): 40 s on 16 vCPUs (AMD EPYC)."]}}